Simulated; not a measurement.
{"material": "amorphous Hf₀.₈P₀.₂O₂.₁ on GaN", "family": "amorphous insulators on GaN and silicon carbide", "design": {"channel": "GaN", "host": "Hf", "guest": "P", "share": 0.2, "nitrogen": 0}, "what": "one cell of amorphous Hf₀.₈P₀.₂O₂.₁", "formula": "Hf24O63P6", "method": "Quenched from the melt with the learned potential PET-MAD, which also gave the vibrations, and relaxed with its cell in r²SCAN (our DFT code). The gap with vibrations is from one snapshot, so its difference from the gap at rest is noisy. A gap is at Γ. It passes over one filled level for every 20 anions, and up to as many empty ones that are spread over fewer than ten atoms. The optical permittivity is from r²SCAN in VASP.", "check_against_measurements": {"summary": "Barriers for holes were compared with 18 photoemission values from three groups, mostly of simple oxides on GaN. A change of insulator within one group's values was 0.63 eV off, against 1.03 eV for predicting no change, but among the metal oxides alone it was hardly better than predicting no change. Barriers for electrons failed the same check (1.6 eV off, no better than no change), and oxynitrides, the interface's own dipole and the other properties are unchecked.", "properties": {"barrier for holes": {"bar": "missed, with an error in a change of 0.63 eV, where 0.5 was allowed and predicting no change gives 1.03", "least_change_taken_as_resolved": "0.65 eV"}}, "failed": {"barrier for electrons": "an error in a change of 1.63 eV, against a bar of 0.50 and 1.60 for predicting no change"}}, "known_limit": "Against 12 measured cases on GaN and SiC, ten of this method's conduction edges were within about 0.8 eV, as often high as low. MgO's was about 3 eV too low, and that of an oxide of Al and Ti 1.5 eV too high. So a change in the barrier for electrons between insulators was no better than predicting none.", "caveats": ["By our own rule, a cell is partly crystallised if its cations' strongest Bragg peak is over half a perfect crystal's. Glassy ones have 0.15 to 0.4 of it, and some lie between.", "The hybrid's gaps of these glasses can miss those of real films by about 2 eV either way. Silica's is 9.9 eV against a measured 8.9 (Afanas'ev and Stesmans, 2000), and MgO's barriers on GaN are 2.3 eV for holes and 0.1 for electrons, against a measured 1.2 and 2.8 (Supardan and colleagues, 2019)."], "quench_ps": 13.8, "partly_crystallised": false, "density_g_cm3": 7.342, "optical_permittivity_zz": 3.533, "gap_ev": {"r2scan": 4.831, "hse06": 5.966, "dielectric_dependent_pbe0": 7.058, "dielectric_dependent_pbe0_with_vibrations": 6.87}, "cations": {"Hf": {"anions_around": 6.708, "median_bond_angstrom": 2.119}, "P": {"anions_around": 4.0, "median_bond_angstrom": 1.534}}, "largest_force_left_ev_angstrom": 0.038, "structure_from_learned_potential": {"lattice_angstrom": [[10.754, 0.0, 0.0], [0.0, 10.754, 0.0], [0.0, 0.0, 10.754]], "sites_fractional": [["O", 0.6376, 0.0202, 0.7358], ["Hf", 0.5121, 0.3824, 0.9026], ["O", 0.467, 0.5323, 0.7952], ["Hf", 0.3799, 0.9539, 0.2276], ["O", 0.5485, 0.6314, 0.3867], ["O", 0.1177, 0.6589, 0.7103], ["O", 0.4923, 0.1878, 0.9473], ["Hf", 0.6288, 0.5097, 0.2474], ["Hf", 0.4877, 0.9177, 0.7128], ["Hf", 0.4242, 0.5291, 0.4899], ["O", 0.8605, 0.8901, 0.8065], ["O", 0.8387, 0.2979, 0.0049], ["O", 0.8501, 0.1182, 0.5961], ["Hf", 0.1381, 0.0994, 0.4235], ["O", 0.4843, 0.1426, 0.2248], ["O", 0.8759, 0.7727, 0.3732], ["O", 0.9654, 0.1023, 0.9923], ["P", 0.9776, 0.8134, 0.4653], ["O", 0.9769, 0.5127, 0.8922], ["Hf", 0.7776, 0.1688, 0.4155], ["O", 0.3322, 0.2809, 0.821], ["O", 0.4396, 0.3537, 0.5584], ["O", 0.9289, 0.8143, 0.5998], ["O", 0.6436, 0.6151, 0.9456], ["O", 0.9199, 0.5439, 0.554], ["P", 0.0893, 0.4297, 0.8667], ["O", 0.7612, 0.9736, 0.4411], ["O", 0.6452, 0.8046, 0.6088], ["P", 0.9413, 0.2292, 0.9358], ["O", 0.8925, 0.7172, 0.9882], ["Hf", 0.2575, 0.8776, 0.9644], ["Hf", 0.7558, 0.9108, 0.2638], ["Hf", 0.203, 0.7061, 0.2849], ["O", 0.2062, 0.5004, 0.8869], ["O", 0.9794, 0.1906, 0.4109], ["O", 0.0786, 0.8508, 0.9174], ["O", 0.4423, 0.8981, 0.0539], ["Hf", 0.5236, 0.8099, 0.4487], ["O", 0.3895, 0.4544, 0.0256], ["Hf", 0.9017, 0.9222, 0.9922], ["O", 0.4962, 0.6323, 0.1338], ["O", 0.6801, 0.5283, 0.5843], ["Hf", 0.31, 0.6367, 0.7708], ["O", 0.3949, 0.0786, 0.7533], ["O", 0.0847, 0.3812, 0.7317], ["P", 0.795, 0.4893, 0.5097], ["O", 0.9227, 0.8761, 0.1703], ["O", 0.6739, 0.3076, 0.289], ["O", 0.0703, 0.3098, 0.9527], ["Hf", 0.6231, 0.6394, 0.7418], ["O", 0.3193, 0.8284, 0.7924], ["O", 0.7164, 0.9289, 0.0461], ["O", 0.3043, 0.1933, 0.4643], ["O", 0.6088, 0.3795, 0.0697], ["Hf", 0.2661, 0.2976, 0.6212], ["O", 0.2582, 0.5746, 0.4194], ["Hf", 0.9753, 0.2541, 0.6121], ["O", 0.229, 0.841, 0.1479], ["O", 0.3527, 0.8124, 0.3509], ["O", 0.3378, 0.6792, 0.9702], ["O", 0.441, 0.6805, 0.6152], ["Hf", 0.1152, 0.5487, 0.549], ["O", 0.7748, 0.5231, 0.373], ["O", 0.0481, 0.6238, 0.2337], ["O", 0.0876, 0.7208, 0.4557], ["O", 0.2745, 0.5775, 0.1733], ["Hf", 0.7743, 0.9536, 0.6435], ["O", 0.281, 0.0745, 0.9523], ["O", 0.9174, 0.2239, 0.7978], ["Hf", 0.89, 0.6772, 0.1741], ["O", 0.5635, 0.9096, 0.2932], ["Hf", 0.5944, 0.7835, 0.0289], ["Hf", 0.636, 0.2059, 0.1401], ["O", 0.6767, 0.404, 0.8262], ["O", 0.1176, 0.3656, 0.5128], ["Hf", 0.9601, 0.7253, 0.7996], ["O", 0.2777, 0.4962, 0.6383], ["O", 0.7948, 0.5196, 0.132], ["O", 0.4376, 0.9397, 0.5412], ["O", 0.7654, 0.0987, 0.2306], ["O", 0.7037, 0.7339, 0.1948], ["P", 0.373, 0.5837, 0.0753], ["O", 0.5644, 0.7941, 0.8399], ["O", 0.2353, 0.0565, 0.2762], ["O", 0.1309, 0.1498, 0.6185], ["Hf", 0.7859, 0.4958, 0.9442], ["P", 0.3726, 0.1497, 0.8728], ["Hf", 0.4746, 0.2454, 0.3958], ["O", 0.0391, 0.9371, 0.4325], ["O", 0.608, 0.168, 0.4831], ["O", 0.8078, 0.6248, 0.776], ["O", 0.4723, 0.4227, 0.3279], ["O", 0.816, 0.3457, 0.5218]]}, "structure_after_r2scan": {"lattice_angstrom": [[10.724, -0.196, 0.039], [-0.196, 10.807, 0.278], [0.039, 0.278, 10.7]], "sites_fractional": [["O", 0.6456, 0.0161, 0.7342], ["Hf", 0.505, 0.3852, 0.9074], ["O", 0.4629, 0.5363, 0.8005], ["Hf", 0.3829, 0.9595, 0.2218], ["O", 0.5508, 0.6394, 0.3883], ["O", 0.122, 0.6568, 0.709], ["O", 0.4906, 0.1889, 0.9473], ["Hf", 0.6295, 0.5292, 0.248], ["Hf", 0.4885, 0.9233, 0.7115], ["Hf", 0.428, 0.5283, 0.4923], ["O", 0.8648, 0.886, 0.8051], ["O", 0.8224, 0.2846, 0.0051], ["O", 0.8516, 0.1134, 0.5906], ["Hf", 0.1372, 0.1063, 0.418], ["O", 0.4886, 0.1439, 0.2268], ["O", 0.8781, 0.7737, 0.3786], ["O", 0.9577, 0.0987, 0.9926], ["P", 0.9819, 0.8132, 0.4676], ["O", 0.9735, 0.5131, 0.8911], ["Hf", 0.778, 0.1665, 0.4111], ["O", 0.3274, 0.2767, 0.8193], ["O", 0.4418, 0.35, 0.5598], ["O", 0.9337, 0.8084, 0.6035], ["O", 0.647, 0.622, 0.9526], ["O", 0.921, 0.5432, 0.5561], ["P", 0.0812, 0.4295, 0.8642], ["O", 0.756, 0.9686, 0.4388], ["O", 0.6463, 0.8018, 0.6105], ["P", 0.9273, 0.2245, 0.9348], ["O", 0.8996, 0.7103, 0.9927], ["Hf", 0.2617, 0.8726, 0.9595], ["Hf", 0.7601, 0.9099, 0.2613], ["Hf", 0.2058, 0.7054, 0.2859], ["O", 0.2038, 0.4918, 0.8864], ["O", 0.9797, 0.1962, 0.4038], ["O", 0.0824, 0.8489, 0.9117], ["O", 0.4444, 0.8998, 0.0466], ["Hf", 0.525, 0.8144, 0.4494], ["O", 0.3862, 0.4535, 0.0341], ["Hf", 0.9092, 0.9151, 0.9871], ["O", 0.4882, 0.636, 0.1345], ["O", 0.6809, 0.5269, 0.5866], ["Hf", 0.3097, 0.6371, 0.7672], ["O", 0.4012, 0.0813, 0.7552], ["O", 0.073, 0.3874, 0.7288], ["P", 0.7947, 0.4891, 0.5121], ["O", 0.9259, 0.8713, 0.1688], ["O", 0.6787, 0.3046, 0.2901], ["O", 0.0549, 0.308, 0.9526], ["Hf", 0.6251, 0.6389, 0.7434], ["O", 0.3196, 0.8283, 0.7861], ["O", 0.7248, 0.9213, 0.042], ["O", 0.3027, 0.1994, 0.4603], ["O", 0.6109, 0.3872, 0.0657], ["Hf", 0.2654, 0.2949, 0.619], ["O", 0.2628, 0.5767, 0.4221], ["Hf", 0.9727, 0.254, 0.6097], ["O", 0.2296, 0.8419, 0.1457], ["O", 0.3548, 0.8163, 0.3505], ["O", 0.331, 0.6759, 0.9685], ["O", 0.439, 0.6802, 0.6101], ["Hf", 0.1166, 0.5467, 0.5516], ["O", 0.7753, 0.529, 0.3741], ["O", 0.0454, 0.621, 0.2522], ["O", 0.0941, 0.7274, 0.4586], ["O", 0.2654, 0.5744, 0.1757], ["Hf", 0.7778, 0.9462, 0.6435], ["O", 0.2794, 0.0687, 0.9526], ["O", 0.9033, 0.2231, 0.7965], ["Hf", 0.8922, 0.6739, 0.1825], ["O", 0.5679, 0.9066, 0.2814], ["Hf", 0.5932, 0.7864, 0.0252], ["Hf", 0.6464, 0.2154, 0.1408], ["O", 0.6678, 0.4225, 0.8266], ["O", 0.1178, 0.3675, 0.5115], ["Hf", 0.9669, 0.7242, 0.7987], ["O", 0.2796, 0.4909, 0.6407], ["O", 0.7977, 0.5159, 0.1387], ["O", 0.4449, 0.9446, 0.5369], ["O", 0.7688, 0.0979, 0.2264], ["O", 0.704, 0.7244, 0.1987], ["P", 0.3659, 0.5811, 0.0777], ["O", 0.559, 0.7907, 0.8372], ["O", 0.2388, 0.0536, 0.278], ["O", 0.1259, 0.1501, 0.6179], ["Hf", 0.7807, 0.501, 0.9518], ["P", 0.3731, 0.1486, 0.8723], ["Hf", 0.4806, 0.2461, 0.3958], ["O", 0.0371, 0.9428, 0.435], ["O", 0.6092, 0.1648, 0.4856], ["O", 0.8082, 0.6308, 0.7782], ["O", 0.4814, 0.4279, 0.3311], ["O", 0.8137, 0.3459, 0.522]]}, "run_times": ["r²SCAN and HSE06 on the channel's crystal in our DFT code (4 atoms): 11 s on 16 vCPUs (Intel Xeon).", "melt, quench and vibrations of the glass with PET-MAD, 6 runs (93 atoms): 1,009 to 1,897 s each on 4 vCPUs (AMD EPYC, Intel Xeon).", "r²SCAN relaxation of the glass in our DFT code, 6 runs (93 atoms): 113 to 845 s each on 16 vCPUs (AMD EPYC).", "levels of the glass in our DFT code, once with HSE06 and twice with dielectric-dependent PBE0, 6 runs (93 atoms): 370 to 1,429 s each on 16 vCPUs (AMD EPYC, Intel Xeon).", "melt and quench of the insulator on the channel with PET-MAD, 10 runs (270 atoms): 694 to 1,457 s each on 16 vCPUs (AMD EPYC, Intel Xeon).", "r²SCAN relaxation of the stack in our DFT code, 10 runs (360 atoms): 513 to 949 s each on 16 vCPUs (Intel Xeon)."]}